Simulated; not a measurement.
{"formula": "Ba2NCl", "space_group": "R3m", "property": "relaxed structure and formation energy", "method": {"name": "r²SCAN+rVV10", "program": "dft"}, "notes": ["A learned potential took the relaxation's first steps, and DFT finished it. No distortion of lower symmetry was looked for, except any that an order of spins or orbitals brings, so the crystal may be unstable against one.", "The hull is built from a list of measured and predicted phases of these elements, in the same method. Most of those were relaxed by a learned potential and then loosely by DFT, which in a few left the potential's cell as it was.", "A label such as Ba1 counts that element's sites, in the structure's order.", "The formation energy is relative to bcc Ba, N₂ molecules and Cl₂ molecules.", "The gap in r²SCAN+rVV10 is typically 20 to 30% too narrow, by our tests."], "values": {"formation_energy_eV_per_atom": -1.664, "energy_above_hull_meV_per_atom": 0, "cohesive_energy_eV_per_atom": 4.3, "band_gap_eV": 1.59, "gap_is_direct": true, "least_direct_gap_eV": 1.59, "density_g_per_cm3": 5.01, "volume_Å3_per_atom": 26.88, "magnetic_order": "none", "dimensions_of_bonding": 3, "is_polar": true, "nearest_neighbours_Å": {"Ba–N": 2.75, "Ba–Cl": 3.29}, "neighbours": {"Ba1": "3 N at 2.77 Å and 3 Cl at 3.29 Å [BaN₃Cl₃ trigonal prism]", "Ba2": "3 N at 2.75 Å and 3 Cl at 3.31 Å [BaN₃Cl₃ octahedron, angles 75 to 95°]", "N": "6 Ba (3 at 2.75 and 3 at 2.77 Å)", "Cl": "6 Ba (3 at 3.29 and 3 at 3.31 Å)"}, "shortest_distances_of_other_pairs_Å": {"Ba–Ba": 3.78}, "lowest_mixture_of_other_formulas": [{"formula": "Ba6N3Cl2", "space_group": "C2/m", "share_of_atoms": 0.75, "formation_energy_eV_per_atom": -1.366, "structure_is_from": "Alexandria"}, {"formula": "BaCl2", "space_group": "Pnma", "share_of_atoms": 0.136, "formation_energy_eV_per_atom": -3.03, "structure_is_from": "the Materials Project"}, {"formula": "Ba2N2Cl", "space_group": "C2/c", "share_of_atoms": 0.114, "formation_energy_eV_per_atom": -1.516, "structure_is_from": "Alexandria"}], "energy_above_that_mixture_meV_per_atom": -53}, "structure": {"cell": {"a": 4.024, "c": 23.001}, "sites": [["Ba", "3a", 0, 0, 0], ["Ba", "3a", 0, 0, 0.2039], ["N", "3a", 0, 0, 0.6014], ["Cl", "3a", 0, 0, 0.7682]], "relaxed_in": "r²SCAN+rVV10", "before_relaxation": {"source": "a calculated one from the Alexandria database", "space_group": "R3m", "cell": {"a": 4.112, "c": 23.273}, "sites": [["Ba", "3a", 0, 0, 0], ["Ba", "3a", 0, 0, 0.2046], ["N", "3a", 0, 0, 0.6018], ["Cl", "3a", 0, 0, 0.769]]}}, "notes_on_the_results": {"notes": ["Through its 3 N and 3 Cl, each Ba shares a face with 1 Ba, edges with 9 Ba, and corners with 9 Ba (Ba–N/Cl–Ba 139 to 180°).", "Another structure of this formula, one from the Materials Project in space group R-3m, is level with the crystal, and its volume is about 2% larger.", "No moments survive from a start with parallel spins.", "The band gap is direct, at the zone-boundary point k = (0, 0.5, 1). Here k is in the reciprocal axes of the conventional cell."], "on_the_method": {"known_error": "On compounds with a large volume per atom in our tests, it missed measured formation enthalpies by 0.06 eV per atom and volumes by 1.7% on average. Its competing phases and elements may have used any of our builds. Put on one zero, their energies agreed within 0.13 meV per atom in nine of ten, but about one magnetic run in fifty ended in another state."}}, "run_times": {"relaxation_and_ground_state": ["The learned potential PET-MAD, first guess at the structure, which DFT may not use (4 atoms): 11 s on 4 vCPUs (AMD EPYC).", "r²SCAN+rVV10 single point, 2 runs (4 atoms): 7 s (100 k-points, spin-polarised) and 9 s (432 k-points) on 4 vCPUs (Intel Xeon).", "r²SCAN+rVV10 relaxation (4 atoms, 100 k-points, 5 steps): 22 s on 4 vCPUs (Intel Xeon).", "r²SCAN+rVV10 single point with band energies, 2 runs (4 atoms, 100 k-points): 5 s (bands at 5 k-points) and 29 s (bands at 68 k-points) on 4 vCPUs (Intel Xeon).", "Together these used 5.5 vCPU-minutes."]}}